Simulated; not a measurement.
{"formula": "YPd5Ga2", "space_group": "Immm", "property": "orbital make-up of the electronic states", "method": {"name": "r²SCAN, with Löwdin's projections of the states", "program": "our DFT code", "known_error": "In our tests on 61 crystals, our DFT code and VASP agreed within 0.05 eV on a centre and 1 point on a share nine times in ten, but another choice of orbitals often changes a share by 10 to 60% of itself, and typically moves a centre by 0.1 eV, or by 0.3 for an early metal's d and 0.7 for a metal's p."}, "notes": ["Our DFT code projects the states on free atoms' orbitals, made orthogonal by Löwdin's method, and our own script averages over energy, so counts and shares are approximate.", "A shell's centre is the mean energy of the middle 80% of its filled states, over all its element's atoms, and its marks are the means around their 10% and 90% points. Its count includes its share of the bonds, so a formally empty shell has one too.", "Energies are from the Fermi level, and states are counted down to −12 eV, or −17 for Y 4d, Ga 4s and Ga 4p. A shell may have gaps between its marks, so its centre is a mean and needn't be a level. Weight in a distant band can pull a mark far out, and the centre too.", "Densities of states are of both spins, and are converged to about 5%, except beside narrow peaks and in dips. Those at the Fermi level are averaged over about 0.1 eV, so beside a steep edge they take in its tail.", "The rest of the states lies in shells that aren't named, such as most elements' outer s, or in no orbital, as between the atoms. Most metals' empty p shells aren't projected on, so their neighbours' counts and shares take in part of that weight.", "The d shell of Y is wide enough to take in part of the neighbours' states, so its weight in the filled states and at the Fermi level can be too high."], "caution": "The crystal's structure or ground state is in some doubt; see the notes after the results.", "values": {"filled_shells": {"Y 4d": {"electrons_per_atom": 1.7, "centre_eV": -2.58, "lower_mark_eV": -5.7, "upper_mark_eV": -0.3}, "Pd 4d": {"electrons_per_atom": 9.3, "centre_eV": -3.14, "lower_mark_eV": -4.8, "upper_mark_eV": -1.5}, "Ga 4s": {"electrons_per_atom": 1.2, "centre_eV": -6.87, "lower_mark_eV": -8.6, "upper_mark_eV": -1.3}, "Ga 4p": {"electrons_per_atom": 2.1, "centre_eV": -3.53, "lower_mark_eV": -5.5, "upper_mark_eV": -0.6}}, "states_at_the_fermi_level_per_eV_per_atom": 0.42, "mean_states_per_eV_per_atom_in_ranges_from_the_fermi_level": {"−1.5 to 0 eV": 0.55, "−0.3 to 0 eV": 0.4, "0 to 0.3 eV": 0.37, "0 to 1.5 eV": 0.43}, "shares_at_the_fermi_level_percent": {"Pd 4d": 32, "Ga 4p": 27, "Y 4d": 23, "Ga 4s": 4, "the rest": 13}, "states_at_the_fermi_level_per_eV_per_atom_of_its_element": {"Y 4d": 0.77, "Pd 4d": 0.22, "Ga 4s": 0.075, "Ga 4p": 0.46}}, "structure": {"cell": {"a": 3.825, "b": 7.026, "c": 10.143}, "sites": [["Y", "2a", 0, 0, 0], ["Pd", "2d", 0.5, 0, 0.5], ["Pd", "8l", 0, 0.2018, 0.3605], ["Ga", "4j", 0.5, 0, 0.2578]], "relaxed_in": "r²SCAN", "starting_structure": "a calculated one from the Alexandria database"}, "ground_state": {"method": "r²SCAN", "program": "our DFT code", "energy_above_hull_meV_per_atom": 95, "magnetic_order": "none"}, "notes_on_the_results": {"notes": ["Within 1.5 eV of the Fermi level the density of states, per eV and atom and averaged over about 0.1 eV, is highest (1.23) at the lower end of that range. Within 1.5 eV of the Fermi level it is lowest (0.30) at −0.50 eV.", "The remaining notes are on the crystal's structure and ground state.", "Another structure of this formula, one built by analogy with a form of YPd₅Al₂, in space group I4/mmm, lies 85 meV per atom below the crystal."]}, "run_times": {"this_property": ["Our DFT code, r²SCAN single point with density of states (8 atoms, 11×11×11 k-mesh, 20×20×20 k-mesh for the density of states): 2.6 min on 16 vCPUs (Intel Xeon)."]}}